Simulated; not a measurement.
{"formula": "Ni7Ge4", "space_group": "Imm2", "property": "surface energy and work function", "of": {"face": "(1 0 0)", "termination": "Ni7Ge4, with Ni7Ge4 at 1.96 Å beneath it as cut"}, "method": {"name": "r²SCAN on a slab", "program": "dft", "known_error": "In our r²SCAN tests, work functions were 0.2 eV too low on average and up to 0.7 (37 faces of 16 crystals), and five elements' mean surface energies within 21% of measurement; compounds' are untested."}, "notes": ["The slab has no spin, so any moment that Ni would take up at the face is left out.", "The surface stress is rough: in our test on one face of a metal, it went from 0.8 to 1.9 N/m with the mesh and the thickness.", "The cut breaks 32.5 Ni–Ge (2.26 to 2.60 Å) and 17.7 Ni–Ni (2.55 to 2.62 Å) bonds per nm², for the two new faces together.", "The slab is bare and stoichiometric. A learned potential (PET-OMat) chose its cut and starting positions, from which r²SCAN relaxed it, with its middle held. A reconstruction may have been missed, and no other thickness was tried."], "caution": "The crystal's structure or ground state is in some doubt; see the notes after the results.", "structure": {"cell": {"a": 3.91, "b": 9.964, "c": 6.798}, "sites": [["Ni", "2a", 0, 0, 0], ["Ni", "4d", 0, 0.1245, 0.3368], ["Ni", "4d", 0, 0.2433, 0.6673], ["Ni", "4d", 0, 0.3778, 0.3288], ["Ge", "2a", 0, 0, 0.6512], ["Ge", "2b", 0, 0.5, 0.6939], ["Ge", "4d", 0, 0.2484, 0.0005]], "relaxed_in": "r²SCAN", "starting_structure": "a calculated one from the Materials Project", "slab": {"atoms": 66, "thickness_A": 11.7, "surface_cell": {"a": 6.8, "b": 9.96, "gamma": 90.0}}}, "values": {"surface_energy_J_per_m2": 1.46, "work_function_eV": 4.92, "tensile_surface_stress_averaged_over_directions_N_per_m": 3.4, "outer_atoms_move_out_from_slab_middle_A": {"Ni": {"least": -0.21, "greatest": 0.09}, "Ge": {"least": -0.07, "greatest": 0.23}}}, "ground_state": {"method": "r²SCAN", "program": "dft", "energy_above_hull_meV_per_atom": 26, "magnetic_order": "none"}, "notes_on_the_results": {"notes": ["The remaining notes are on the crystal's structure and ground state.", "Learned potentials relaxed some other structures of this formula and put them higher, and DFT didn't calculate them, so one may still be lower."]}, "run_times": {"this_property": ["The learned potential PET-OMat, first guess at the structure, which DFT may not use (11 atoms): 8 s on 4 vCPUs (Intel Xeon).", "The learned potential PET-OMat, screening and relaxations of candidate slabs, 4 runs (at most 112 atoms): from 36 s (1 face) to 4.2 min (15 faces) on 16 vCPUs, summing to 7.0 min.", "r²SCAN relaxation in a fixed cell (66 atoms, 24 k-points, cell with vacuum, 4 steps): 7 s on one H100 GPU.", "r²SCAN relaxation in a fixed cell (66 atoms, 25 k-points, cell with vacuum, 4 steps): 2.1 min on 16 vCPUs (AMD EPYC).", "r²SCAN single point, 2 runs (66 atoms, cell with vacuum): 7 s (49 k-points) and 8 s (48 k-points) on one H100 GPU.", "r²SCAN single point, 2 runs (11 atoms): 2.5 min (1,666 k-points) and 4.6 min (1,632 k-points) on 4 vCPUs (Intel Xeon 6975P-C).", "r²SCAN single point (11 atoms, 1,617 k-points): 2.3 min on 16 vCPUs (AMD EPYC).", "r²SCAN relaxation in a fixed cell, 2 runs (66 atoms, 25 k-points, cell with vacuum): 4.5 min (7 steps) and 6.9 min (11 steps) on 16 vCPUs (AMD EPYC).", "r²SCAN single point, 2 runs (66 atoms, 49 k-points, cell with vacuum): 3.0 to 3.6 min each on 16 vCPUs (AMD EPYC).", "Together these used 8.3 vCPU-hours and 22 s of an H100.", "These runs were for 4 cuts of its faces together."]}}